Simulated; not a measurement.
{"formula": "Sr2HgAsP", "space_group": "Cmc2_1", "property": "orbital make-up of the electronic states", "method": {"name": "r²SCAN+rVV10, with Löwdin's projections of the states", "program": "our DFT code", "known_error": "In our tests on 61 crystals, our DFT code and VASP agreed within 0.05 eV on a centre and 1 point on a share nine times in ten, but another choice of orbitals often changes a share by 10 to 60% of itself, and typically moves a centre by 0.1 eV, or by 0.3 for an early metal's d and 0.7 for a metal's p."}, "notes": ["Our DFT code projects the states on free atoms' orbitals, made orthogonal by Löwdin's method, and our own script averages over energy, so counts and shares are approximate.", "A shell's centre is the mean energy of the middle 80% of its filled states, over all its element's atoms, and its marks are the means around their 10% and 90% points. Its count includes its share of the bonds, so a formally empty shell has one too.", "Energies are from the valence-band top, and states are counted down to −17 eV. A shell may have gaps between its marks, so its centre is a mean and needn't be a level. Weight in a distant band can pull a mark far out, and the centre too.", "The shares of the highest filled and the lowest empty state are means over any states that are degenerate with them. Those within 0.3 eV can differ, since a flatter band nearby can outweigh that state.", "The empty d shell of Sr is projected on for the shares, and not for the counts.", "The d shell of Sr is wide enough to take in part of the neighbours' states, so its weight in the filled states can be too high.", "These states are calculated without spin–orbit coupling, which would split Hg 5d.", "The remaining notes are on the crystal's structure and ground state.", "Without spin–orbit coupling, a narrow gap in r²SCAN+rVV10 of a compound of Sb, Te, Hg or Tl can be too wide as well as too narrow."], "caution": "Some of these results are doubtful; see the notes after them.", "values": {"filled_shells": {"Hg 5d": {"electrons_per_atom": 9.9, "centre_eV": -7.35, "lower_mark_eV": -8.0, "upper_mark_eV": -6.8}, "As 4s": {"electrons_per_atom": 1.8, "centre_eV": -10.06, "lower_mark_eV": -10.5, "upper_mark_eV": -7.2}, "As 4p": {"electrons_per_atom": 4.7, "centre_eV": -1.61, "lower_mark_eV": -3.8, "upper_mark_eV": -0.7}, "P 3p": {"electrons_per_atom": 4.7, "centre_eV": -1.92, "lower_mark_eV": -4.8, "upper_mark_eV": -0.9}}, "shares_within_0.3_eV_of_the_valence_band_top_percent": {"As 4p": 54, "P 3p": 27, "Sr 4d": 13, "Hg 5d": 4, "the rest": 2}, "shares_within_0.3_eV_of_the_conduction_band_bottom_percent": {"Sr 4d": 18, "P 3p": 16, "As 4p": 11, "As 4s": 5, "Hg 5d": 1, "the rest": 47}, "shares_of_the_highest_filled_state_percent": {"As 4p": 62, "P 3p": 24, "Sr 4d": 8, "Hg 5d": 4, "the rest": 2}, "shares_of_the_lowest_empty_state_percent": {"Sr 4d": 16, "P 3p": 12, "As 4p": 7, "As 4s": 7, "Hg 5d": 2, "the rest": 55}}, "structure": {"cell": {"a": 4.379, "b": 16.557, "c": 7.584}, "sites": [["Sr", "4a", 0, 0.0347, 0], ["Sr", "4a", 0, 0.207, 0.3564], ["Hg", "4a", 0, 0.4016, 0.161], ["As", "4a", 0, 0.4331, 0.7929], ["P", "4a", 0, 0.1745, 0.7515]], "relaxed_in": "r²SCAN+rVV10", "starting_structure": "a calculated one from the Open Quantum Materials Database"}, "ground_state": {"method": "r²SCAN+rVV10", "program": "our DFT code", "energy_above_hull_meV_per_atom": 0, "magnetic_order": "none"}, "notes_on_the_results": {"notes": ["The rest of the states lies in shells that aren't named, such as most elements' outer s, or in no orbital, as between the atoms. At the conduction-band bottom it is so large that the named shells are a poor description. Most metals' empty p shells aren't projected on, so their neighbours' counts and shares take in part of that weight."]}, "run_times": {"this_property": ["Our DFT code, r²SCAN+rVV10 single point with density of states, 2 runs (10 atoms, 196 k-points, 1,352-point k-mesh for the density of states): 53 to 84 s each on 16 vCPUs.", "Of these, the runs added for the analysis of the shells (methods run: r²SCAN+rVV10) used 14 vCPU-minutes.", "Of these, the runs added for the analysis of the band edges (methods run: r²SCAN+rVV10) used 22 vCPU-minutes.", "A calculation may also rest on runs that weren't added for it."]}}